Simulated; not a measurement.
{"formula": "SrV4O10", "space_group": "Cm", "property": "effective masses", "method": {"name": "r²SCAN+U without spin–orbit coupling or phonons, as the bare bands' conductivity masses, averaged over each edge's carriers at 300 K", "program": "The DFT code and BoltzTraP2 26.3.1"}, "notes": ["A carrier's mass is the harmonic mean over directions.", "The distance to the next band is the least at one k-point, among the states within 0.1 eV of the edge.", "A density-of-states mass is that of one band with both spins which would hold as many carriers.", "The moments are held in their order, which a real crystal may have lost at 300 K. Another order, even of nearly the same energy, can halve or double a heavy mass.", "Values are capped at 50 mₑ. A heavier mass is only rough, and the interpolation's noise can make it far too light.", "These masses can depend strongly on the U, and with the same U two codes differed by a quarter in one of our tests. Real carriers in such a crystal may hop as small polarons, which are left out.", "Coordinates of k are in the reciprocal axes of the conventional cell.", "The remaining notes are on the crystal's structure and ground state.", "r²SCAN+U can choose the wrong magnetic order, or give one to a crystal that really has none.", "A U can give moments to a compound with one d electron that really has none, as it does the metal SrVO₃, and VO₂, whose ions really pair."], "caution": "Some of these results are doubtful; see the notes after them.", "values": {"electron_mass_mₑ": 3.4, "electron_masses_by_direction_mₑ": {"along b": 2.1, "along a": 2.8, "along c": 18}, "electron_density_of_states_mass_mₑ": 2.1, "effective_density_of_conduction_states_at_300_K_per_cm3": 7.4e+19, "conduction_bottom_at": "zone-boundary point k = (1, 0, 0)", "distance_to_the_next_conduction_band_of_its_spin_eV": 0.36, "distance_to_the_conduction_bottom_of_the_other_spin_eV": 0.36, "hole_mass_mₑ": 6.1, "hole_masses_by_direction_mₑ": {"along b": 2.4, "along a": 13, "normal to the ab plane": "over 50"}, "hole_density_of_states_mass_mₑ": 7.2, "effective_density_of_valence_states_at_300_K_per_cm3": 4.8e+20, "valence_top_at": "zone-boundary point k = (0.5, 0.5, 0)", "distance_to_the_next_valence_band_of_its_spin_eV": 0.24, "distance_to_the_valence_top_of_the_other_spin_eV": 2.11}, "structure": {"cell": {"a": 11.649, "b": 3.704, "c": 8.92, "beta": 91.67}, "sites": [["Sr", "2a", 0, 0, 0], ["V", "2a", 0.1714, 0, 0.3622], ["V", "2a", 0.3431, 0, 0.6866], ["V", "2a", 0.469, 0, 0.3654], ["V", "2a", 0.6398, 0, 0.6846], ["O", "2a", 0.0046, 0, 0.393], ["O", "2a", 0.1725, 0, 0.6438], ["O", "2a", 0.174, 0, 0.182], ["O", "2a", 0.3207, 0, 0.4213], ["O", "2a", 0.3701, 0, 0.8678], ["O", "2a", 0.46, 0, 0.1795], ["O", "2a", 0.4824, 0, 0.6198], ["O", "2a", 0.6148, 0, 0.8653], ["O", "2a", 0.6404, 0, 0.4143], ["O", "2a", 0.8072, 0, 0.6662]], "relaxed_in": "r²SCAN+U (U = 1 eV on V)", "starting_structure": "a calculated one from the Materials Project"}, "ground_state": {"method": "r²SCAN+U", "program": "dft", "energy_above_hull_meV_per_atom": 19, "magnetic_order": "ferromagnetic", "kind_of_order_is_decided_in_this_method": false}, "notes_on_the_results": {"notes": ["Holes, whose edge lies at the zone-boundary point k = (0.5, 0.5, 0): 2.42 mₑ along b, 12.8 along a and 3100 normal to the ab plane, with a harmonic mean of 6.10. Their density-of-states mass, that of one band with both spins which would hold as many carriers as all their valleys do, is 7.19 mₑ. At the edge's own wavevector, the next band of its spin lies 0.24 eV lower. Among the states within 0.1 eV of the edge, that vertical distance is no smaller. The other spin's edge lies about 2.11 eV lower.", "The gap of these bands, 0.62 eV, is well under HSE06's, 1.52, but HSE06 can overstate the gaps of such compounds, so either may be the nearer.", "The remaining notes are on the crystal's structure and ground state.", "The crystal lies 19 meV per atom above another structure of this formula, one from the Materials Project in space group P-1.", "The magnetic order is undecided, since the lowest states are too close to rank with confidence."], "on_the_method": {"known_error": "We have no test on magnets or on bands as narrow as its electrons' and holes', whose masses depend strongly on the functional and the U, and whose real carriers often hop as small polarons."}}, "run_times": {"this_property": ["r²SCAN+U single point with band energies, 5 runs (15 atoms, 288 k-points, spin-polarised): from 21 s (bands at 5 k-points) to 65 s (bands at 320 k-points) on 16 vCPUs (AMD EPYC), summing to 3.8 min.", "BoltzTraP2, band interpolation and Boltzmann transport (15 atoms, 5 bands, 347 irreducible k-points): 5 s on 4 vCPUs (AMD EPYC).", "Together these used 61 vCPU-minutes."]}}